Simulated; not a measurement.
{"material": "amorphous In₀.₇Lu₀.₃O₀.₉₁N₀.₃₉ on GaN", "family": "amorphous insulators on GaN and silicon carbide", "design": {"channel": "GaN", "host": "In", "guest": "Lu", "share": 0.3, "nitrogen": 0.3}, "what": "one periodic stack of amorphous In₀.₇Lu₀.₃O₀.₉₁N₀.₃₉ and GaN(0001), with two interfaces", "formula": "Ga120In37Lu16H18N143O54", "method": "Quenched from the melt with the learned potential PET-MAD, and partly relaxed in r²SCAN with the channel's inner planes held. The barriers use this stack's line-up, HSE06 edges for the channel, and dielectric-dependent PBE0 edges for the vibrating glass. The channel is two mirrored halves, whose backs are capped with hydrogen and face each other across a gap.", "check_against_measurements": {"summary": "Barriers for holes were compared with 18 photoemission values from three groups, mostly of simple oxides on GaN. A change of insulator within one group's values was 0.63 eV off, against 1.03 eV for predicting no change, but among the metal oxides alone it was hardly better than predicting no change. Barriers for electrons failed the same check (1.6 eV off, no better than no change), and oxynitrides, the interface's own dipole and the other properties are unchecked.", "properties": {"barrier for holes": {"bar": "missed, with an error in a change of 0.63 eV, where 0.5 was allowed and predicting no change gives 1.03", "least_change_taken_as_resolved": "0.65 eV"}}, "failed": {"barrier for electrons": "an error in a change of 1.63 eV, against a bar of 0.50 and 1.60 for predicting no change"}}, "known_limit": "Against 12 measured cases on GaN and SiC, ten of this method's conduction edges were within about 0.8 eV, as often high as low. MgO's was about 3 eV too low, and that of an oxide of Al and Ti 1.5 eV too high. So a change in the barrier for electrons between insulators was no better than predicting none.", "caveats": ["By our own rule, a cell is partly crystallised if its cations' strongest Bragg peak is over half a perfect crystal's. Glassy ones have 0.15 to 0.4 of it, and some lie between.", "The hybrid's gaps of these glasses can miss those of real films by about 2 eV either way. Silica's is 9.9 eV against a measured 8.9 (Afanas'ev and Stesmans, 2000), and MgO's barriers on GaN are 2.3 eV for holes and 0.1 for electrons, against a measured 1.2 and 2.8 (Supardan and colleagues, 2019)."], "quench_ps": 13.8, "partly_crystallised": false, "strongest_bragg_peak_of_the_cations": 0.279, "barriers_ev": {"electrons": -1.274, "holes": 0.122}, "r2scan_gap_at_one_k_point_ev": 1.397, "largest_force_left_ev_angstrom": 0.083, "structure_from_learned_potential": {"lattice_angstrom": [[9.567, 5.524, 0.0], [-9.567, 5.524, 0.0], [0.0, 0.0, 48.115]], "sites_fractional": [["Ga", 0.0026, 0.5034, 0.5823], ["Ga", 0.1693, 0.8364, 0.582], ["Ga", 0.0036, 0.0057, 0.5818], ["Ga", 0.17, 0.3333, 0.5814], ["Ga", 0.3366, 0.672, 0.5847], ["Ga", 0.338, 0.1673, 0.5813], ["Ga", 0.5017, 0.5031, 0.5844], ["Ga", 0.6705, 0.8344, 0.5841], ["Ga", 0.5024, 0.9994, 0.5828], ["Ga", 0.6748, 0.3398, 0.585], ["Ga", 0.8355, 0.6674, 0.5847], ["Ga", 0.834, 0.1664, 0.5847], ["N", 0.1699, 0.6695, 0.5693], ["N", 0.3375, 0.0005, 0.5689], ["N", 0.1716, 0.1689, 0.5685], ["N", 0.3347, 0.5043, 0.5698], ["N", 0.5028, 0.8336, 0.5699], ["N", 0.5062, 0.3375, 0.57], ["N", 0.6691, 0.6682, 0.57], ["N", 0.8343, 0.0018, 0.5698], ["N", 0.6692, 0.1691, 0.5706], ["N", 0.8379, 0.5027, 0.5693], ["N", 0.0015, 0.8362, 0.5697], ["N", 0.9997, 0.3323, 0.5698], ["Ga", 0.1676, 0.6669, 0.529], ["Ga", 0.334, 0.9999, 0.5288], ["Ga", 0.1672, 0.1668, 0.5285], ["Ga", 0.3343, 0.5013, 0.5295], ["Ga", 0.5002, 0.8329, 0.5296], ["Ga", 0.5017, 0.3348, 0.5297], ["Ga", 0.6671, 0.6669, 0.5298], ["Ga", 0.8328, 0.0001, 0.5295], ["Ga", 0.6673, 0.1675, 0.53], ["Ga", 0.8333, 0.5003, 0.5292], ["Ga", 0.9995, 0.833, 0.5294], ["Ga", 0.9994, 0.3329, 0.5292], ["N", 0.0, 0.5, 0.5159], ["N", 0.1667, 0.8333, 0.5159], ["N", 0.0, 0.0, 0.5159], ["N", 0.1667, 0.3333, 0.5159], ["N", 0.3333, 0.6667, 0.5159], ["N", 0.3333, 0.1667, 0.5159], ["N", 0.5, 0.5, 0.5159], ["N", 0.6667, 0.8333, 0.5159], ["N", 0.5, 0.0, 0.5159], ["N", 0.6667, 0.3333, 0.5159], ["N", 0.8333, 0.6667, 0.5159], ["N", 0.8333, 0.1667, 0.5159], ["Ga", 0.0, 0.5, 0.4752], ["Ga", 0.1667, 0.8333, 0.4752], ["Ga", 0.0, 0.0, 0.4752], ["Ga", 0.1667, 0.3333, 0.4752], ["Ga", 0.3333, 0.6667, 0.4752], ["Ga", 0.3333, 0.1667, 0.4752], ["Ga", 0.5, 0.5, 0.4752], ["Ga", 0.6667, 0.8333, 0.4752], ["Ga", 0.5, 0.0, 0.4752], ["Ga", 0.6667, 0.3333, 0.4752], ["Ga", 0.8333, 0.6667, 0.4752], ["Ga", 0.8333, 0.1667, 0.4752], ["N", 0.1667, 0.6667, 0.4619], ["N", 0.3333, 1.0, 0.4619], ["N", 0.1667, 0.1667, 0.4619], ["N", 0.3333, 0.5, 0.4619], ["N", 0.5, 0.8333, 0.4619], ["N", 0.5, 0.3333, 0.4619], ["N", 0.6667, 0.6667, 0.4619], ["N", 0.8333, 1.0, 0.4619], ["N", 0.6667, 0.1667, 0.4619], ["N", 0.8333, 0.5, 0.4619], ["N", 0.0, 0.8333, 0.4619], ["N", 1.0, 0.3333, 0.4619], ["Ga", 0.1667, 0.6667, 0.4212], ["Ga", 0.3333, 1.0, 0.4212], ["Ga", 0.1667, 0.1667, 0.4212], ["Ga", 0.3333, 0.5, 0.4212], ["Ga", 0.5, 0.8333, 0.4212], ["Ga", 0.5, 0.3333, 0.4212], ["Ga", 0.6667, 0.6667, 0.4212], ["Ga", 0.8333, 1.0, 0.4212], ["Ga", 0.6667, 0.1667, 0.4212], ["Ga", 0.8333, 0.5, 0.4212], ["Ga", 0.0, 0.8333, 0.4212], ["Ga", 1.0, 0.3333, 0.4212], ["N", 0.0, 0.5, 0.4079], ["N", 0.1667, 0.8333, 0.4079], ["N", 0.0, 0.0, 0.4079], ["N", 0.1667, 0.3333, 0.4079], ["N", 0.3333, 0.6667, 0.4079], ["N", 0.3333, 0.1667, 0.4079], ["N", 0.5, 0.5, 0.4079], ["N", 0.6667, 0.8333, 0.4079], ["N", 0.5, 0.0, 0.4079], ["N", 0.6667, 0.3333, 0.4079], ["N", 0.8333, 0.6667, 0.4079], ["N", 0.8333, 0.1667, 0.4079], ["Ga", 0.0, 0.5, 0.3672], ["Ga", 0.1667, 0.8333, 0.3672], ["Ga", 0.0, 0.0, 0.3672], ["Ga", 0.1667, 0.3333, 0.3672], ["Ga", 0.3333, 0.6667, 0.3672], ["Ga", 0.3333, 0.1667, 0.3672], ["Ga", 0.5, 0.5, 0.3672], ["Ga", 0.6667, 0.8333, 0.3672], ["Ga", 0.5, 0.0, 0.3672], ["Ga", 0.6667, 0.3333, 0.3672], ["Ga", 0.8333, 0.6667, 0.3672], ["Ga", 0.8333, 0.1667, 0.3672], ["N", 0.1667, 0.6667, 0.3539], ["N", 0.3333, 1.0, 0.3539], ["N", 0.1667, 0.1667, 0.3539], ["N", 0.3333, 0.5, 0.3539], ["N", 0.5, 0.8333, 0.3539], ["N", 0.5, 0.3333, 0.3539], ["N", 0.6667, 0.6667, 0.3539], ["N", 0.8333, 1.0, 0.3539], ["N", 0.6667, 0.1667, 0.3539], ["N", 0.8333, 0.5, 0.3539], ["N", 0.0, 0.8333, 0.3539], ["N", 1.0, 0.3333, 0.3539], ["H", 0.3333, 1.0, 0.3327], ["H", 0.1667, 0.1667, 0.3327], ["H", 0.3333, 0.5, 0.3327], ["H", 0.5, 0.8333, 0.3327], ["H", 0.6667, 0.6667, 0.3327], ["H", 0.6667, 0.1667, 0.3327], ["H", 0.8333, 0.5, 0.3327], ["H", 0.0, 0.8333, 0.3327], ["H", 1.0, 0.3333, 0.3327], ["Ga", 0.0029, 0.4962, 0.0002], ["Ga", 0.1635, 0.8304, 0.0018], ["Ga", 0.9989, 0.9965, 0.0005], ["Ga", 0.1661, 0.3304, 0.0008], ["Ga", 0.3332, 0.6645, 0.001], ["Ga", 0.3341, 0.1641, 0.9991], ["Ga", 0.5009, 0.4993, 0.999], ["Ga", 0.6682, 0.8353, 0.9991], ["Ga", 0.4973, 0.9963, 0.9998], ["Ga", 0.6649, 0.3299, 0.9995], ["Ga", 0.8342, 0.6647, 0.9976], ["Ga", 0.8337, 0.1666, 0.9999], ["N", 0.1667, 0.6643, 0.0138], ["N", 0.3331, 0.9984, 0.0133], ["N", 0.168, 0.1629, 0.0134], ["N", 0.3352, 0.4992, 0.0135], ["N", 0.5009, 0.8325, 0.0131], ["N", 0.4994, 0.3321, 0.0125], ["N", 0.6682, 0.6674, 0.012], ["N", 0.8332, 0.9997, 0.0131], ["N", 0.6639, 0.1632, 0.0128], ["N", 0.833, 0.4974, 0.0122], ["N", 0.9961, 0.8288, 0.0138], ["N", 0.9989, 0.3299, 0.0143], ["Ga", 0.1665, 0.666, 0.0542], ["Ga", 0.3337, 0.0003, 0.0539], ["Ga", 0.1671, 0.1661, 0.0538], ["Ga", 0.3339, 0.4998, 0.0539], ["Ga", 0.5006, 0.8335, 0.0538], ["Ga", 0.4998, 0.3333, 0.0535], ["Ga", 0.6673, 0.6669, 0.0531], ["Ga", 0.8334, 0.0001, 0.0537], ["Ga", 0.6665, 0.1664, 0.0536], ["Ga", 0.8334, 0.5002, 0.0532], ["Ga", 0.9988, 0.8323, 0.054], ["Ga", 0.9998, 0.3328, 0.0542], ["N", 0.0, 0.5, 0.0673], ["N", 0.1667, 0.8333, 0.0673], ["N", 0.0, 0.0, 0.0673], ["N", 0.1667, 0.3333, 0.0673], ["N", 0.3333, 0.6667, 0.0673], ["N", 0.3333, 0.1667, 0.0673], ["N", 0.5, 0.5, 0.0673], ["N", 0.6667, 0.8333, 0.0673], ["N", 0.5, 0.0, 0.0673], ["N", 0.6667, 0.3333, 0.0673], ["N", 0.8333, 0.6667, 0.0673], ["N", 0.8333, 0.1667, 0.0673], ["Ga", 0.0, 0.5, 0.108], ["Ga", 0.1667, 0.8333, 0.108], ["Ga", 0.0, 0.0, 0.108], ["Ga", 0.1667, 0.3333, 0.108], ["Ga", 0.3333, 0.6667, 0.108], ["Ga", 0.3333, 0.1667, 0.108], ["Ga", 0.5, 0.5, 0.108], ["Ga", 0.6667, 0.8333, 0.108], ["Ga", 0.5, 0.0, 0.108], ["Ga", 0.6667, 0.3333, 0.108], ["Ga", 0.8333, 0.6667, 0.108], ["Ga", 0.8333, 0.1667, 0.108], ["N", 0.1667, 0.6667, 0.1213], ["N", 0.3333, 1.0, 0.1213], ["N", 0.1667, 0.1667, 0.1213], ["N", 0.3333, 0.5, 0.1213], ["N", 0.5, 0.8333, 0.1213], ["N", 0.5, 0.3333, 0.1213], ["N", 0.6667, 0.6667, 0.1213], ["N", 0.8333, 1.0, 0.1213], ["N", 0.6667, 0.1667, 0.1213], ["N", 0.8333, 0.5, 0.1213], ["N", 0.0, 0.8333, 0.1213], ["N", 1.0, 0.3333, 0.1213], ["Ga", 0.1667, 0.6667, 0.1619], ["Ga", 0.3333, 1.0, 0.1619], ["Ga", 0.1667, 0.1667, 0.1619], ["Ga", 0.3333, 0.5, 0.1619], ["Ga", 0.5, 0.8333, 0.1619], ["Ga", 0.5, 0.3333, 0.1619], ["Ga", 0.6667, 0.6667, 0.1619], ["Ga", 0.8333, 1.0, 0.1619], ["Ga", 0.6667, 0.1667, 0.1619], ["Ga", 0.8333, 0.5, 0.1619], ["Ga", 0.0, 0.8333, 0.1619], ["Ga", 1.0, 0.3333, 0.1619], ["N", 0.0, 0.5, 0.1752], ["N", 0.1667, 0.8333, 0.1752], ["N", 0.0, 0.0, 0.1752], ["N", 0.1667, 0.3333, 0.1752], ["N", 0.3333, 0.6667, 0.1752], ["N", 0.3333, 0.1667, 0.1752], ["N", 0.5, 0.5, 0.1752], ["N", 0.6667, 0.8333, 0.1752], ["N", 0.5, 0.0, 0.1752], ["N", 0.6667, 0.3333, 0.1752], ["N", 0.8333, 0.6667, 0.1752], ["N", 0.8333, 0.1667, 0.1752], ["Ga", 0.0, 0.5, 0.2159], ["Ga", 0.1667, 0.8333, 0.2159], ["Ga", 0.0, 0.0, 0.2159], ["Ga", 0.1667, 0.3333, 0.2159], ["Ga", 0.3333, 0.6667, 0.2159], ["Ga", 0.3333, 0.1667, 0.2159], ["Ga", 0.5, 0.5, 0.2159], ["Ga", 0.6667, 0.8333, 0.2159], ["Ga", 0.5, 0.0, 0.2159], ["Ga", 0.6667, 0.3333, 0.2159], ["Ga", 0.8333, 0.6667, 0.2159], ["Ga", 0.8333, 0.1667, 0.2159], ["N", 0.1667, 0.6667, 0.2292], ["N", 0.3333, 1.0, 0.2292], ["N", 0.1667, 0.1667, 0.2292], ["N", 0.3333, 0.5, 0.2292], ["N", 0.5, 0.8333, 0.2292], ["N", 0.5, 0.3333, 0.2292], ["N", 0.6667, 0.6667, 0.2292], ["N", 0.8333, 1.0, 0.2292], ["N", 0.6667, 0.1667, 0.2292], ["N", 0.8333, 0.5, 0.2292], ["N", 0.0, 0.8333, 0.2292], ["N", 1.0, 0.3333, 0.2292], ["H", 0.3333, 1.0, 0.2504], ["H", 0.1667, 0.1667, 0.2504], ["H", 0.3333, 0.5, 0.2504], ["H", 0.5, 0.8333, 0.2504], ["H", 0.6667, 0.6667, 0.2504], ["H", 0.6667, 0.1667, 0.2504], ["H", 0.8333, 0.5, 0.2504], ["H", 0.0, 0.8333, 0.2504], ["H", 1.0, 0.3333, 0.2504], ["N", 0.0241, 0.0947, 0.7372], ["O", 0.8876, 0.5323, 0.7585], ["Lu", 0.0237, 0.8492, 0.9357], ["In", 0.3045, 0.8353, 0.6483], ["In", 0.7015, 0.8102, 0.8124], ["In", 0.1489, 0.399, 0.8678], ["In", 0.505, 0.1696, 0.9361], ["O", 0.8625, 0.108, 0.9055], ["N", 0.2637, 0.6869, 0.7533], ["Lu", 0.4224, 0.613, 0.7582], ["Lu", 0.5201, 0.1475, 0.7051], ["In", 0.9084, 0.1601, 0.8186], ["N", 0.8981, 0.6026, 0.8514], ["In", 0.832, 0.3923, 0.7247], ["N", 0.4901, 0.5004, 0.6234], ["O", 0.4366, 0.9682, 0.7316], ["O", 0.7198, 0.008, 0.8012], ["In", 0.4994, 0.6723, 0.6442], ["In", 0.7037, 0.8015, 0.7029], ["N", 0.017, 0.3674, 0.6644], ["N", 0.8339, 0.7589, 0.7906], ["O", 0.1407, 0.8964, 0.7295], ["N", 0.7094, 0.8115, 0.8563], ["N", 0.6895, 0.2475, 0.8408], ["N", 0.3161, 0.5724, 0.8485], ["In", 0.684, 0.0095, 0.9361], ["O", 0.4433, 0.2111, 0.8957], ["O", 0.0932, 0.63, 0.8102], ["O", 0.536, 0.47, 0.8617], ["O", 0.3638, 0.5489, 0.7131], ["O", 0.2602, 0.4378, 0.7816], ["O", 0.4875, 0.9869, 0.9601], ["In", 0.0862, 0.2657, 0.7651], ["N", 0.6848, 0.3484, 0.6244], ["In", 0.7542, 0.6168, 0.7568], ["In", 0.5078, 0.1698, 0.6418], ["N", 0.1663, 0.3334, 0.9622], ["O", 0.6602, 0.3235, 0.9604], ["Lu", 0.9286, 0.9744, 0.8822], ["Lu", 0.3717, 0.7695, 0.7108], ["N", 0.2073, 0.8074, 0.9027], ["N", 0.8484, 0.7625, 0.7244], ["In", 0.8387, 0.4873, 0.9426], ["In", 0.4988, 0.7238, 0.8709], ["O", 0.3651, 0.2073, 0.7269], ["In", 0.0087, 0.7322, 0.7011], ["N", 0.9482, 0.2906, 0.8526], ["O", 0.6722, 0.8473, 0.9599], ["O", 0.8288, 0.1698, 0.9614], ["In", 0.0298, 0.6245, 0.8862], ["Lu", 0.6664, 0.0011, 0.6493], ["In", 0.3061, 0.8114, 0.9412], ["O", 0.58, 0.172, 0.7799], ["N", 0.8485, 0.6624, 0.6232], ["O", 0.0038, 0.4801, 0.962], ["O", 0.1685, 0.8424, 0.62], ["Lu", 0.8971, 0.4259, 0.8265], ["N", 0.1907, 0.2516, 0.6798], ["N", 0.5791, 0.0687, 0.9056], ["Lu", 0.9946, 0.3146, 0.936], ["In", 0.3703, 0.4548, 0.8205], ["Lu", 0.0021, 0.7745, 0.8179], ["O", 0.5001, 0.9919, 0.6216], ["O", 0.193, 0.7112, 0.6845], ["In", 0.5495, 0.0571, 0.82], ["O", 0.1041, 0.0344, 0.9083], ["O", 0.6074, 0.6143, 0.6783], ["O", 0.6275, 0.3558, 0.7265], ["In", 0.8904, 0.1433, 0.7148], ["O", 0.4252, 0.3072, 0.8072], ["In", 0.1215, 0.4991, 0.6313], ["O", 0.4896, 0.6713, 0.8013], ["In", 0.1673, 0.0812, 0.7063], ["In", 0.3367, 0.5085, 0.9405], ["In", 0.2665, 0.8807, 0.762], ["O", 0.8628, 0.5174, 0.688], ["O", 0.1657, 0.327, 0.6201], ["O", 0.525, 0.8212, 0.6762], ["O", 0.339, 0.1616, 0.6193], ["O", 0.829, 0.0141, 0.6791], ["O", 0.6629, 0.8421, 0.6222], ["In", 0.6732, 0.683, 0.9389], ["In", 0.3824, 0.9784, 0.8805], ["O", 0.3383, 0.1576, 0.9596], ["Lu", 0.4834, 0.4271, 0.7074], ["O", 0.8463, 0.7735, 0.904], ["O", 0.9542, 0.3352, 0.7912], ["O", 0.5062, 0.5099, 0.9601], ["O", 0.67, 0.1779, 0.6717], ["In", 0.9933, 0.9169, 0.7601], ["N", 0.9059, 0.4241, 0.906], ["N", 0.8384, 0.6655, 0.9573], ["O", 0.5349, 0.4969, 0.7531], ["O", 0.3839, 0.0168, 0.6722], ["O", 0.5795, 0.8155, 0.7366], ["O", 0.5095, 0.6505, 0.9107], ["O", 0.0555, 0.911, 0.677], ["O", 0.8351, 0.1579, 0.6232], ["In", 0.9987, 0.8485, 0.6377], ["O", 0.2412, 0.2767, 0.85], ["O", 0.4968, 0.3222, 0.671], ["O", 0.3744, 0.0754, 0.8426], ["N", 0.1599, 0.9403, 0.7895], ["O", 0.3368, 0.6702, 0.9621], ["O", 0.0151, 0.0255, 0.6198], ["O", 0.4444, 0.8699, 0.8498], ["In", 0.8334, 0.3678, 0.655], ["Lu", 0.4854, 0.2805, 0.765], ["In", 0.7463, 0.6453, 0.8677], ["In", 0.1602, 0.4186, 0.698], ["In", 0.3552, 0.3296, 0.8886], ["Lu", 0.3192, 0.7183, 0.8163], ["O", 0.7185, 0.158, 0.7273], ["In", 0.6711, 0.5209, 0.6448], ["Lu", 0.3294, 0.3107, 0.6432], ["O", 0.4342, 0.8998, 0.791], ["Lu", 0.0022, 0.1637, 0.6492], ["Lu", 0.2039, 0.0994, 0.8227], ["O", 0.0533, 0.1306, 0.7987], ["O", 0.1569, 0.8249, 0.9637], ["N", 0.0157, 0.3649, 0.7311], ["O", 0.0283, 0.9415, 0.8454], ["In", 0.0726, 0.53, 0.7682], ["In", 0.7711, 0.224, 0.8826], ["N", 0.2082, 0.3685, 0.9075], ["In", 0.5321, 0.294, 0.8455], ["In", 0.1686, 0.1677, 0.9425], ["O", 0.0054, 0.9893, 0.9623], ["N", 0.3214, 0.6729, 0.6251], ["Lu", 0.6066, 0.0088, 0.7601]]}, "structure_after_r2scan": {"lattice_angstrom": [[9.567, 5.524, 0.0], [-9.567, 5.524, 0.0], [0.0, 0.0, 48.115]], "sites_fractional": [["Ga", 0.9994, 0.5031, 0.5756], ["Ga", 0.1696, 0.8379, 0.5831], ["Ga", 0.0031, 0.0052, 0.5821], ["Ga", 0.1709, 0.3343, 0.5822], ["Ga", 0.3351, 0.6699, 0.5843], ["Ga", 0.337, 0.1678, 0.5816], ["Ga", 0.5007, 0.5034, 0.5847], ["Ga", 0.67, 0.835, 0.5843], ["Ga", 0.5014, 0.9995, 0.5834], ["Ga", 0.6726, 0.3381, 0.5855], ["Ga", 0.8359, 0.6683, 0.5852], ["Ga", 0.8317, 0.1651, 0.5852], ["N", 0.1688, 0.6699, 0.5695], ["N", 0.3368, 0.0005, 0.5693], ["N", 0.1704, 0.1697, 0.5688], ["N", 0.3339, 0.5036, 0.5698], ["N", 0.5016, 0.8335, 0.5702], ["N", 0.5054, 0.3379, 0.5703], ["N", 0.6694, 0.6687, 0.5705], ["N", 0.8344, 0.0026, 0.57], ["N", 0.6685, 0.1687, 0.5709], ["N", 0.833, 0.502, 0.5689], ["N", 0.0018, 0.836, 0.5701], ["N", 0.9999, 0.3334, 0.5706], ["Ga", 0.1692, 0.6692, 0.5285], ["Ga", 0.3343, 0.0003, 0.5291], ["Ga", 0.1673, 0.1667, 0.5287], ["Ga", 0.3344, 0.501, 0.5295], ["Ga", 0.5007, 0.8336, 0.5297], ["Ga", 0.5013, 0.3348, 0.5298], ["Ga", 0.6669, 0.667, 0.53], ["Ga", 0.8328, 0.9998, 0.5296], ["Ga", 0.6668, 0.1672, 0.5301], ["Ga", 0.8305, 0.5001, 0.5285], ["Ga", 0.9996, 0.8332, 0.5296], ["Ga", 0.9995, 0.331, 0.5288], ["N", 0.0, 0.5, 0.5159], ["N", 0.1667, 0.8333, 0.5159], ["N", 0.0, 0.0, 0.5159], ["N", 0.1667, 0.3333, 0.5159], ["N", 0.3333, 0.6667, 0.5159], ["N", 0.3333, 0.1667, 0.5159], ["N", 0.5, 0.5, 0.5159], ["N", 0.6667, 0.8333, 0.5159], ["N", 0.5, 0.0, 0.5159], ["N", 0.6667, 0.3333, 0.5159], ["N", 0.8333, 0.6667, 0.5159], ["N", 0.8333, 0.1667, 0.5159], ["Ga", 0.0, 0.5, 0.4752], ["Ga", 0.1667, 0.8333, 0.4752], ["Ga", 0.0, 0.0, 0.4752], ["Ga", 0.1667, 0.3333, 0.4752], ["Ga", 0.3333, 0.6667, 0.4752], ["Ga", 0.3333, 0.1667, 0.4752], ["Ga", 0.5, 0.5, 0.4752], ["Ga", 0.6667, 0.8333, 0.4752], ["Ga", 0.5, 0.0, 0.4752], ["Ga", 0.6667, 0.3333, 0.4752], ["Ga", 0.8333, 0.6667, 0.4752], ["Ga", 0.8333, 0.1667, 0.4752], ["N", 0.1667, 0.6667, 0.4619], ["N", 0.3333, 1.0, 0.4619], ["N", 0.1667, 0.1667, 0.4619], ["N", 0.3333, 0.5, 0.4619], ["N", 0.5, 0.8333, 0.4619], ["N", 0.5, 0.3333, 0.4619], ["N", 0.6667, 0.6667, 0.4619], ["N", 0.8333, 1.0, 0.4619], ["N", 0.6667, 0.1667, 0.4619], ["N", 0.8333, 0.5, 0.4619], ["N", 0.0, 0.8333, 0.4619], ["N", 1.0, 0.3333, 0.4619], ["Ga", 0.1667, 0.6667, 0.4212], ["Ga", 0.3333, 1.0, 0.4212], ["Ga", 0.1667, 0.1667, 0.4212], ["Ga", 0.3333, 0.5, 0.4212], ["Ga", 0.5, 0.8333, 0.4212], ["Ga", 0.5, 0.3333, 0.4212], ["Ga", 0.6667, 0.6667, 0.4212], ["Ga", 0.8333, 1.0, 0.4212], ["Ga", 0.6667, 0.1667, 0.4212], ["Ga", 0.8333, 0.5, 0.4212], ["Ga", 0.0, 0.8333, 0.4212], ["Ga", 1.0, 0.3333, 0.4212], ["N", 0.0, 0.5, 0.4079], ["N", 0.1667, 0.8333, 0.4079], ["N", 0.0, 0.0, 0.4079], ["N", 0.1667, 0.3333, 0.4079], ["N", 0.3333, 0.6667, 0.4079], ["N", 0.3333, 0.1667, 0.4079], ["N", 0.5, 0.5, 0.4079], ["N", 0.6667, 0.8333, 0.4079], ["N", 0.5, 0.0, 0.4079], ["N", 0.6667, 0.3333, 0.4079], ["N", 0.8333, 0.6667, 0.4079], ["N", 0.8333, 0.1667, 0.4079], ["Ga", 0.0, 0.5, 0.3672], ["Ga", 0.1667, 0.8333, 0.3672], ["Ga", 0.0, 0.0, 0.3672], ["Ga", 0.1667, 0.3333, 0.3672], ["Ga", 0.3333, 0.6667, 0.3672], ["Ga", 0.3333, 0.1667, 0.3672], ["Ga", 0.5, 0.5, 0.3672], ["Ga", 0.6667, 0.8333, 0.3672], ["Ga", 0.5, 0.0, 0.3672], ["Ga", 0.6667, 0.3333, 0.3672], ["Ga", 0.8333, 0.6667, 0.3672], ["Ga", 0.8333, 0.1667, 0.3672], ["N", 0.1667, 0.6667, 0.3539], ["N", 0.3333, 1.0, 0.3539], ["N", 0.1667, 0.1667, 0.3539], ["N", 0.3333, 0.5, 0.3539], ["N", 0.5, 0.8333, 0.3539], ["N", 0.5, 0.3333, 0.3539], ["N", 0.6667, 0.6667, 0.3539], ["N", 0.8333, 1.0, 0.3539], ["N", 0.6667, 0.1667, 0.3539], ["N", 0.8333, 0.5, 0.3539], ["N", 0.0, 0.8333, 0.3539], ["N", 1.0, 0.3333, 0.3539], ["H", 0.3333, 1.0, 0.3327], ["H", 0.1667, 0.1667, 0.3327], ["H", 0.3333, 0.5, 0.3327], ["H", 0.5, 0.8333, 0.3327], ["H", 0.6667, 0.6667, 0.3327], ["H", 0.6667, 0.1667, 0.3327], ["H", 0.8333, 0.5, 0.3327], ["H", 0.0, 0.8333, 0.3327], ["H", 1.0, 0.3333, 0.3327], ["Ga", 0.0015, 0.4961, 0.0004], ["Ga", 0.1626, 0.8309, 0.0019], ["Ga", 0.9987, 0.9973, 0.0003], ["Ga", 0.1631, 0.3279, 0.0014], ["Ga", 0.3326, 0.6654, 0.0016], ["Ga", 0.3327, 0.1644, 0.9987], ["Ga", 0.4992, 0.4992, 0.9993], ["Ga", 0.6665, 0.835, 0.9986], ["Ga", 0.4968, 0.9976, 0.9999], ["Ga", 0.6635, 0.3296, 0.9998], ["Ga", 0.8319, 0.6639, 0.9982], ["Ga", 0.8317, 0.1661, 0.0002], ["N", 0.1656, 0.6646, 0.014], ["N", 0.3322, 0.9991, 0.0132], ["N", 0.1675, 0.1621, 0.0137], ["N", 0.333, 0.4986, 0.0136], ["N", 0.5007, 0.8335, 0.0131], ["N", 0.4981, 0.332, 0.0126], ["N", 0.6663, 0.6677, 0.0121], ["N", 0.8319, 0.9989, 0.0129], ["N", 0.6629, 0.1636, 0.0131], ["N", 0.8318, 0.4971, 0.0125], ["N", 0.9951, 0.8289, 0.0138], ["N", 0.9969, 0.3295, 0.0145], ["Ga", 0.1663, 0.666, 0.0543], ["Ga", 0.3336, 0.0007, 0.0538], ["Ga", 0.1672, 0.1658, 0.0539], ["Ga", 0.3336, 0.4997, 0.054], ["Ga", 0.5008, 0.8338, 0.0538], ["Ga", 0.4995, 0.3331, 0.0535], ["Ga", 0.6671, 0.6672, 0.0531], ["Ga", 0.8331, 0.9998, 0.0536], ["Ga", 0.6663, 0.1664, 0.0537], ["Ga", 0.8331, 0.5, 0.0533], ["Ga", 0.9986, 0.8325, 0.054], ["Ga", 0.9995, 0.3328, 0.0543], ["N", 0.0, 0.5, 0.0673], ["N", 0.1667, 0.8333, 0.0673], ["N", 0.0, 0.0, 0.0673], ["N", 0.1667, 0.3333, 0.0673], ["N", 0.3333, 0.6667, 0.0673], ["N", 0.3333, 0.1667, 0.0673], ["N", 0.5, 0.5, 0.0673], ["N", 0.6667, 0.8333, 0.0673], ["N", 0.5, 0.0, 0.0673], ["N", 0.6667, 0.3333, 0.0673], ["N", 0.8333, 0.6667, 0.0673], ["N", 0.8333, 0.1667, 0.0673], ["Ga", 0.0, 0.5, 0.108], ["Ga", 0.1667, 0.8333, 0.108], ["Ga", 0.0, 0.0, 0.108], ["Ga", 0.1667, 0.3333, 0.108], ["Ga", 0.3333, 0.6667, 0.108], ["Ga", 0.3333, 0.1667, 0.108], ["Ga", 0.5, 0.5, 0.108], ["Ga", 0.6667, 0.8333, 0.108], ["Ga", 0.5, 0.0, 0.108], ["Ga", 0.6667, 0.3333, 0.108], ["Ga", 0.8333, 0.6667, 0.108], ["Ga", 0.8333, 0.1667, 0.108], ["N", 0.1667, 0.6667, 0.1213], ["N", 0.3333, 1.0, 0.1213], ["N", 0.1667, 0.1667, 0.1213], ["N", 0.3333, 0.5, 0.1213], ["N", 0.5, 0.8333, 0.1213], ["N", 0.5, 0.3333, 0.1213], ["N", 0.6667, 0.6667, 0.1213], ["N", 0.8333, 1.0, 0.1213], ["N", 0.6667, 0.1667, 0.1213], ["N", 0.8333, 0.5, 0.1213], ["N", 0.0, 0.8333, 0.1213], ["N", 1.0, 0.3333, 0.1213], ["Ga", 0.1667, 0.6667, 0.1619], ["Ga", 0.3333, 1.0, 0.1619], ["Ga", 0.1667, 0.1667, 0.1619], ["Ga", 0.3333, 0.5, 0.1619], ["Ga", 0.5, 0.8333, 0.1619], ["Ga", 0.5, 0.3333, 0.1619], ["Ga", 0.6667, 0.6667, 0.1619], ["Ga", 0.8333, 1.0, 0.1619], ["Ga", 0.6667, 0.1667, 0.1619], ["Ga", 0.8333, 0.5, 0.1619], ["Ga", 0.0, 0.8333, 0.1619], ["Ga", 1.0, 0.3333, 0.1619], ["N", 0.0, 0.5, 0.1752], ["N", 0.1667, 0.8333, 0.1752], ["N", 0.0, 0.0, 0.1752], ["N", 0.1667, 0.3333, 0.1752], ["N", 0.3333, 0.6667, 0.1752], ["N", 0.3333, 0.1667, 0.1752], ["N", 0.5, 0.5, 0.1752], ["N", 0.6667, 0.8333, 0.1752], ["N", 0.5, 0.0, 0.1752], ["N", 0.6667, 0.3333, 0.1752], ["N", 0.8333, 0.6667, 0.1752], ["N", 0.8333, 0.1667, 0.1752], ["Ga", 0.0, 0.5, 0.2159], ["Ga", 0.1667, 0.8333, 0.2159], ["Ga", 0.0, 0.0, 0.2159], ["Ga", 0.1667, 0.3333, 0.2159], ["Ga", 0.3333, 0.6667, 0.2159], ["Ga", 0.3333, 0.1667, 0.2159], ["Ga", 0.5, 0.5, 0.2159], ["Ga", 0.6667, 0.8333, 0.2159], ["Ga", 0.5, 0.0, 0.2159], ["Ga", 0.6667, 0.3333, 0.2159], ["Ga", 0.8333, 0.6667, 0.2159], ["Ga", 0.8333, 0.1667, 0.2159], ["N", 0.1667, 0.6667, 0.2292], ["N", 0.3333, 1.0, 0.2292], ["N", 0.1667, 0.1667, 0.2292], ["N", 0.3333, 0.5, 0.2292], ["N", 0.5, 0.8333, 0.2292], ["N", 0.5, 0.3333, 0.2292], ["N", 0.6667, 0.6667, 0.2292], ["N", 0.8333, 1.0, 0.2292], ["N", 0.6667, 0.1667, 0.2292], ["N", 0.8333, 0.5, 0.2292], ["N", 0.0, 0.8333, 0.2292], ["N", 1.0, 0.3333, 0.2292], ["H", 0.3333, 1.0, 0.2504], ["H", 0.1667, 0.1667, 0.2504], ["H", 0.3333, 0.5, 0.2504], ["H", 0.5, 0.8333, 0.2504], ["H", 0.6667, 0.6667, 0.2504], ["H", 0.6667, 0.1667, 0.2504], ["H", 0.8333, 0.5, 0.2504], ["H", 0.0, 0.8333, 0.2504], ["H", 1.0, 0.3333, 0.2504], ["N", 0.0269, 0.0872, 0.7386], ["O", 0.8718, 0.5003, 0.7649], ["Lu", 0.018, 0.845, 0.9364], ["In", 0.3137, 0.8433, 0.6498], ["In", 0.7079, 0.8127, 0.8118], ["In", 0.1481, 0.3841, 0.8669], ["In", 0.5029, 0.1795, 0.9347], ["O", 0.8536, 0.1044, 0.9058], ["N", 0.268, 0.6813, 0.7554], ["Lu", 0.4287, 0.6076, 0.7587], ["Lu", 0.5183, 0.141, 0.7063], ["In", 0.9067, 0.1577, 0.8192], ["N", 0.9045, 0.5995, 0.8514], ["In", 0.8301, 0.3827, 0.7268], ["N", 0.488, 0.5027, 0.6239], ["O", 0.4389, 0.9583, 0.7316], ["O", 0.7239, 0.0071, 0.8005], ["In", 0.5023, 0.677, 0.6444], ["In", 0.7321, 0.8031, 0.7049], ["N", 0.0134, 0.3642, 0.665], ["N", 0.8402, 0.7545, 0.7925], ["O", 0.1496, 0.8926, 0.7294], ["N", 0.718, 0.8201, 0.856], ["N", 0.6839, 0.2467, 0.8415], ["N", 0.3167, 0.5653, 0.8485], ["In", 0.6757, 0.0099, 0.9362], ["O", 0.4897, 0.2839, 0.8976], ["O", 0.0949, 0.6246, 0.8105], ["O", 0.5523, 0.491, 0.8561], ["O", 0.3651, 0.5421, 0.7134], ["O", 0.2711, 0.4297, 0.782], ["O", 0.4869, 0.99, 0.9605], ["In", 0.0928, 0.2587, 0.7667], ["N", 0.6849, 0.3483, 0.6249], ["In", 0.759, 0.6055, 0.76], ["In", 0.5072, 0.1732, 0.6424], ["N", 0.1549, 0.3236, 0.963], ["O", 0.6573, 0.3233, 0.9608], ["Lu", 0.9263, 0.9722, 0.8825], ["Lu", 0.3715, 0.7589, 0.7111], ["N", 0.2046, 0.7914, 0.9031], ["N", 0.8581, 0.7473, 0.7276], ["In", 0.8343, 0.487, 0.9428], ["In", 0.5049, 0.7205, 0.868], ["O", 0.3657, 0.2072, 0.7268], ["In", 0.0143, 0.7263, 0.7017], ["N", 0.9457, 0.2924, 0.8526], ["O", 0.6652, 0.8431, 0.9589], ["O", 0.8219, 0.1661, 0.9619], ["In", 0.028, 0.6102, 0.8862], ["Lu", 0.6656, 0.0022, 0.6498], ["In", 0.3076, 0.8151, 0.9417], ["O", 0.5798, 0.1662, 0.7791], ["N", 0.8553, 0.6563, 0.6237], ["O", 0.9987, 0.4783, 0.9624], ["O", 0.1726, 0.8432, 0.6211], ["Lu", 0.8901, 0.4232, 0.824], ["N", 0.1812, 0.2404, 0.68], ["N", 0.5672, 0.0691, 0.9053], ["Lu", 0.9861, 0.3098, 0.9361], ["In", 0.3836, 0.452, 0.821], ["Lu", 0.0118, 0.7745, 0.8188], ["O", 0.4999, 0.9951, 0.6223], ["O", 0.193, 0.7065, 0.6842], ["In", 0.545, 0.0608, 0.8196], ["O", 0.0997, 0.0259, 0.9085], ["O", 0.616, 0.628, 0.6786], ["O", 0.628, 0.3495, 0.7274], ["In", 0.892, 0.1359, 0.7167], ["O", 0.4274, 0.2944, 0.8089], ["In", 0.1507, 0.5064, 0.6386], ["O", 0.4972, 0.6688, 0.8015], ["In", 0.1708, 0.075, 0.7061], ["In", 0.3208, 0.5011, 0.9431], ["In", 0.2712, 0.8767, 0.7628], ["O", 0.8667, 0.5109, 0.6904], ["O", 0.1654, 0.3282, 0.6209], ["O", 0.4957, 0.8243, 0.6726], ["O", 0.3383, 0.1642, 0.6196], ["O", 0.8226, 0.0065, 0.6807], ["O", 0.6654, 0.8441, 0.6226], ["In", 0.668, 0.677, 0.9385], ["In", 0.3772, 0.9512, 0.8799], ["O", 0.3366, 0.1601, 0.9591], ["Lu", 0.498, 0.4327, 0.7083], ["O", 0.8396, 0.7694, 0.9044], ["O", 0.965, 0.3313, 0.7918], ["O", 0.4988, 0.5112, 0.9607], ["O", 0.6674, 0.1767, 0.6723], ["In", 0.0015, 0.9098, 0.7608], ["N", 0.8959, 0.4171, 0.9069], ["N", 0.8329, 0.6635, 0.9581], ["O", 0.5408, 0.4926, 0.7548], ["O", 0.3718, 0.0277, 0.673], ["O", 0.5875, 0.8092, 0.7356], ["O", 0.5054, 0.6218, 0.9076], ["O", 0.0357, 0.9, 0.6788], ["O", 0.8341, 0.1585, 0.6237], ["In", 0.0012, 0.8459, 0.6384], ["O", 0.2646, 0.2823, 0.8532], ["O", 0.5033, 0.3338, 0.6711], ["O", 0.3733, 0.0692, 0.8462], ["N", 0.1702, 0.9431, 0.7905], ["O", 0.336, 0.6719, 0.9627], ["O", 0.014, 0.0216, 0.6202], ["O", 0.4473, 0.8637, 0.8488], ["In", 0.8313, 0.3687, 0.6559], ["Lu", 0.4803, 0.2728, 0.7662], ["In", 0.76, 0.6544, 0.8658], ["In", 0.1589, 0.404, 0.6997], ["In", 0.3978, 0.4018, 0.8905], ["Lu", 0.3195, 0.7081, 0.815], ["O", 0.7199, 0.1516, 0.7281], ["In", 0.67, 0.5228, 0.6441], ["Lu", 0.3292, 0.3103, 0.6442], ["O", 0.4378, 0.8972, 0.7918], ["Lu", 0.998, 0.1562, 0.6493], ["Lu", 0.2099, 0.101, 0.8251], ["O", 0.0597, 0.1325, 0.8019], ["O", 0.156, 0.8247, 0.9639], ["N", 0.0164, 0.3576, 0.7326], ["O", 0.0325, 0.9369, 0.8471], ["In", 0.0748, 0.5234, 0.7683], ["In", 0.7675, 0.2245, 0.882], ["N", 0.2059, 0.3672, 0.9084], ["In", 0.5248, 0.288, 0.8515], ["In", 0.1685, 0.1699, 0.9404], ["O", 0.0076, 0.9913, 0.9624], ["N", 0.3207, 0.677, 0.6242], ["Lu", 0.6091, 0.0009, 0.7604]]}, "definitions": "The barrier for holes is the channel's valence edge less the insulator's, and that for electrons is the insulator's conduction edge less the channel's. By our own rule, the glass's valence edge passes over one filled level for every 20 anions, which in oxides usually puts it 0.2 to 0.7 eV under the highest, and with nitrogen can put it further. Its conduction edge passes over up to as many empty levels that are spread over fewer than ten atoms.", "run_times": ["r²SCAN and HSE06 on the channel's crystal (4 atoms): 11 s on 16 vCPUs (Intel Xeon).", "melt, quench and vibrations of the glass with PET-MAD, 6 runs (115 atoms): 1,849 to 3,394 s each on 4 vCPUs (AMD EPYC).", "r²SCAN relaxation of the glass in the DFT code, 6 runs (115 atoms): 380 to 664 s each on 16 vCPUs (AMD EPYC, Intel Xeon).", "levels of the glass in the DFT code, once with HSE06 and twice with dielectric-dependent PBE0, 6 runs (115 atoms): 629 to 1,023 s each on 16 vCPUs (AMD EPYC, Intel Xeon).", "melt and quench of the insulator on the channel with PET-MAD, 10 runs (298 atoms): 727 to 1,583 s each on 16 vCPUs (AMD EPYC, Intel Xeon).", "r²SCAN relaxation of the stack in the DFT code, 10 runs (388 atoms): 654 to 1,577 s each on 16 vCPUs (AMD EPYC, Intel Xeon)."]}